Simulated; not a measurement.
{"formula": "NaLiThBr6", "space_group": "P-31c", "property": "spin–orbit splittings at the band edges", "method": {"name": "r²SCAN with spin–orbit coupling", "program": "dft", "known_error": "In our tests on 11 semiconductors with no atom heavier than tellurium, r²SCAN's split-off energies were typically 5% under the measured ones (in Carrier and Wei, arXiv:cond-mat/0403409), while its gaps are usually too narrow, and its spin splittings have had only one test against measurement (Sakano et al., arXiv:1205.3005)."}, "notes": ["The bands, and so the gap, were made self-consistent with spin–orbit coupling, with no atom moved.", "The crystal has an inversion, which with time reversal keeps every level twofold, so no band's spins are split.", "Coordinates of k are in the reciprocal axes of the conventional cell.", "The remaining notes are on the crystal's structure and ground state.", "The gap of a halide in r²SCAN+rVV10 is typically 25 to 35% too narrow, by our tests.", "With spin–orbit coupling a gap in r²SCAN+rVV10 is usually too narrow, so it needn't be nearer the real one than the gap without."], "structure": {"cell": {"a": 7.026, "c": 12.985}, "sites": [["Na", "2b", 0, 0, 0], ["Li", "2c", "1/3", "2/3", 0.25], ["Th", "2d", "2/3", "1/3", 0.25], ["Br", "12i", 0.0111, 0.3537, 0.1271]], "relaxed_in": "r²SCAN+rVV10", "starting_structure": "a calculated one from the Alexandria database"}, "values": {"r²SCAN_gap_without_the_coupling_eV": 4.39, "r²SCAN_gap_with_the_coupling_eV": 4.25, "valence_top_at": "near k = (0.67, −0.33, 0.33)", "conduction_bottom_at": "Γ", "valence_spin_splitting_meV": 0, "valence_spin_splitting_coefficient_α_eV_Å": 0, "conduction_spin_splitting_meV": 0, "conduction_spin_splitting_coefficient_α_eV_Å": 0}, "ground_state": {"method": "r²SCAN+rVV10", "program": "dft", "energy_above_hull_meV_per_atom": 21, "magnetic_order": "none"}, "notes_on_the_results": {"notes": ["Without the coupling, neither edge is a threefold level that lies clear of the other bands, so no split-off energy is given."]}, "run_times": {"this_property": ["r²SCAN single point, 2 runs (18 atoms): 11 s (32 k-points) and 16 s (75 k-points) on 4 vCPUs (Intel Xeon).", "r²SCAN single point with band energies, 2 runs (18 atoms, 32 k-points): 11 s (bands at 30 k-points) and 12 s (bands at 26 k-points) on 16 vCPUs (Intel Xeon).", "r²SCAN+SOC single point with band energies (18 atoms, 32 k-points, with a search for the band edges over many further k-points): 8 s on 16 vCPUs (AMD EPYC).", "Together these used 10 vCPU-minutes."]}}